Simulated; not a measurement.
{"what": "the Si 2p and O 1s XPS lines at a defect", "defect": "a dangling bond on Si, backed by two Si and one Ge", "place": "1.0 Å into the Si₀.₇₅Ge₀.₂₅ from interface 2, strained Si₀.₇₅Ge₀.₂₅(110) under nitrided SiO₂", "stack": "nitrided SiO₂ on strained Si₀.₇₅Ge₀.₂₅(110)", "series": ["XPS lines: the dangling bonds of one stack, in a stack of nitrided SiO₂ on strained Si₀.₇₅Ge₀.₂₅(110)", "XPS lines: the dangling bond left at site 122 in a stack of nitrided SiO₂ on Si(110), and in stacks of the same bonding, by the channel's share of Ge"], "model": "The clean cell has 235 atoms and is 10.9 × 11.5 Å in the plane. It repeats 19 Å of Si₀.₇₅Ge₀.₂₅ and 13 Å of amorphous SiO₂, with no vacuum. In the plane the Si₀.₇₅Ge₀.₂₅ has r²SCAN's lattice constant of Si (a = 5.444 Å). The alloy has its share of Ge in each plane, at random, but its atoms that bond to the film's anions are all Si, and so are those that bear H. Its band edges are those of a 16-atom cell, which in r²SCAN lay within 0.06 eV (about 10% of the gap) of the mean of six random 64-atom ones. The film is one small, fully bonded network of about 2.3 g/cm³, which stands in for the glass. It has five N atoms near interface 1 and three near interface 2, but its band edges and permittivity are taken as the pure oxide's. The channel's atoms with one, two and three bonds to O or N number 11, 0 and 0 at interface 1, and 10, 0 and 1 at interface 2. The cell has the bonds of a model of nitrided SiO₂ on Si(110). That is one of 48 networks that were annealed by switching bonds under a model of springs, with four H atoms on chosen sorts of site. The learned potential PET-MAD relaxed the lowest, and r²SCAN chose among eight for a low energy, a clean gap, a small field in the channel and a usual density. The cell was aged until 47 anneals and pushes with PET-MAD proposed nothing that r²SCAN put 0.01 eV lower. r²SCAN then relaxed its atoms and its period. A real interface has many local structures, and this is only one.", "method": "XPS binding energies by ΔSCF in VASP 6.6.1, with plane waves to 420 eV and PAW potentials, in the screened hybrid HSE06, the meta-GGA r²SCAN and the GGA PBEsol, each self-consistent. A binding energy is the total energy with one core electron taken from one atom, less the ground state's, with the atoms held. The valence electrons relax about the hole. The hole is spherical and has no spin, and the other core electrons are frozen, so there are no multiplets, spin–orbit splittings, satellites or widths. The structures were relaxed beforehand in our DFT code's HSE06. The runs have the one k-point (¼, ¼, ¼). The electron leaves the cell, and the hole's periodic images are removed by this study's own solution of Komsa and Pasquarello's model, with the layers' calculated optical permittivities. That leaves a lone hole at its nearest interface, with the thick layer on each side going on for ever, and with any layer of under 8.5 Å between them as it is. No layer has free carriers. The defect has the lowest form that a search found near its site, from starts that were built by rule or proposed by learned potentials. It's named as it was built, and its bonds show what it became. Only a few of the added and near atoms have a hole. Most near ones were picked for a bond to an added atom or for the largest change of their potential in our DFT code, so they aren't typical. Each charge has the spin that a search for lower electronic states found in our DFT code, and keeps it with the hole. Of the charges that stayed at the defect, those given are up to three that HSE06 has lowest as the Fermi level crosses the gap of Si₀.₇₅Ge₀.₂₅, with the one at its top, and the neutral one of a bare O vacancy. None under −4 was tried, and those over +4 only for some impurities and added protons. The defect's own images are removed by that model too, with static permittivities, and its cell is lined up with the clean stack at the far atoms. The PAW files are Ge_d_GW, H, N, O and Si_GW. VASP's warning from BRMIX comes once, as a charged cell's run starts from neutral atoms' densities, and is harmless there. Where mixing didn't settle, a run went on by direct minimisation, and any error from FEXCP is that first try's.", "known_errors": "Against measurements, this study's HSE06 values (r²SCAN's at metals) were off on average by 0.32 eV (28.4%) in 55 shifts of atoms at interfaces or defects (with the right sign in 50 of the 51 of 0.3 eV or more), 0.33 eV (12.1%) in 16 shifts between layers (with the right sign in 16 of the 16 of 0.3 eV or more) and 0.42 eV (42% of a typical shift of 1 eV) in 38 lines counted from another element's or from a metal's Fermi level. Our marks are 25% with nine right signs in ten for each of the first two groups, and 0.5 eV for the third. By those, the first misses. Without GeO₂'s values, whose miss led us to change Ge's PAW file, the first group was 0.29 eV (26.6%) off, and the first misses. 49 more measured values have no calculated one. A measured peak's assignment to a bonding is itself often inferred, and some were measured on another shell, as Ga's and Ge's 3d. Of the shifts in the first two groups, Si's 36 were 0.20 eV (10.8%) off; O's 12 were 0.50 eV (32.1%) off. As a test of the frozen core, HSE06's shifts between gas molecules were set against all-electron ΔSCF in PySCF: Si 2p was, on average over 5 shifts, 0.26 eV (12%) too large; O 1s was, on average over 15 shifts, 0.02 eV (1%) off. In r²SCAN, a cell of twice the area moved six shifts in three clean stacks by up to 0.04 eV (4% of a shift of 1 eV), and a 4 × 4 mesh of k-points by up to 0.01. A shift between two layers includes this model's interface dipole. Its error can only be judged from the band offsets, which have the functional's own error too. Over this study's defects the size checks average 0.02, 0.03 and 0.07 eV at charges 0, ±1 and ±2 (about 9, 3 and 6% of the initial-state changes), though far-reaching forms have none. At ±3 and ±4, where few have one, the correction for the defect's images averages 0.4 eV (25%). No higher charge has one, so those are the least sure. ", "notes": ["An unpaired electron splits the lines of the atoms that it lies on, and the values are of the mean.", "No value is given where it wasn't run, as r²SCAN's hole had drawn electrons into an empty level. That is so in HSE06 for Si12 in charge 0.", "No value is given where the hole pulls an empty level under the filled ones, and draws electrons into it, which sudden photoemission need not do. That is so in r²SCAN and PBEsol for Si12 in charge 0."], "conventions": "A shift is positive where the binding energy is higher, and counts from a layer's mean line in the clean stack: Si 2p from that of the Si₀.₇₅Ge₀.₂₅ and O 1s from that of the amorphous SiO₂. A mean line is that of the layer's regular inner atoms, with their mean initial state and the mean screening of up to three of them. A shift's initial-state part is that of the core's Kohn–Sham level in the ground state, and its final-state part is the rest, which comes from how the hole is screened. Each binding energy is calculated as a difference from the same line in a gas, and put on an absolute scale by the measured Si 2p at 107.3 eV in SiH₄ (as given in Ozaki, arXiv:1607.05544, 2016) and O 1s at 539.9 eV in H₂O (as given in Huang, J. Chem. Theory Comput., 20, 7990, 2024). A shift uses no measured value. The valence edge of Si₀.₇₅Ge₀.₂₅ is its bulk's, at the layer's middle in the clean stack, in each functional's own bands, and a crystal's includes spin–orbit coupling. Its distance from this cell's last filled level is our DFT code's, with r²SCAN's for PBEsol. A measurement from the Fermi level is higher by that level's height over the edge. An IAO charge is an atom's charge in our DFT code's intrinsic atomic orbitals, in HSE06, without the hole. Atoms keep their numbers in the clean stack. A depth counts from the plane that divides two layers, which an interface's own atoms can lie on either side of. Both interfaces are strained Si₀.₇₅Ge₀.₂₅(110) under nitrided SiO₂. Added atoms follow the last. A change is an atom's binding energy with the defect, less its own in the clean stack. Places in Å count from the defect's centre, with z across the layers. A size check is what a cell of twice the area, relaxed again, would add to a line's initial-state part, going by the potential at that atom in our DFT code's HSE06. The values don't include it.", "mean_lines_of_the_clean_stack": [{"line": "Si 2p", "layer": "Si₀.₇₅Ge₀.₂₅", "inner_atoms": 54, "of_which_a_hole_counts_in_the_mean": 1, "shift_eV": "the zero", "Si 2p binding energy from the valence edge of Si₀.₇₅Ge₀.₂₅, eV": {"HSE06": 99.38, "r²SCAN": 99.5, "PBEsol": 99.8}, "standard_deviation_of_their_initial_state_shifts_in_PBEsol_eV": 0.05, "slope_of_the_layer's_initial_state_shifts_along_z_in_PBEsol_eV_per_nm": 0.0, "part of the line that is screening by the other layers, in the continuum model, eV": 0.02}, {"line": "Si 2p", "layer": "amorphous SiO₂", "inner_atoms": 16, "of_which_a_hole_counts_in_the_mean": 3, "shift_eV": {"HSE06": 3.92, "r²SCAN": 4.04, "PBEsol": 3.66}, "Si 2p binding energy from the valence edge of Si₀.₇₅Ge₀.₂₅, eV": {"HSE06": 103.3, "r²SCAN": 103.54, "PBEsol": 103.46}, "standard_deviation_of_their_initial_state_shifts_in_PBEsol_eV": 0.16, "slope_of_the_layer's_initial_state_shifts_along_z_in_PBEsol_eV_per_nm": 0.06, "part of the line that is screening by the other layers, in the continuum model, eV": -0.22}, {"line": "O 1s", "layer": "amorphous SiO₂", "inner_atoms": 34, "of_which_a_hole_counts_in_the_mean": 3, "shift_eV": "the zero", "O 1s binding energy from the valence edge of Si₀.₇₅Ge₀.₂₅, eV": {"HSE06": 532.25, "r²SCAN": 532.56, "PBEsol": 532.72}, "standard_deviation_of_their_initial_state_shifts_in_PBEsol_eV": 0.14, "slope_of_the_layer's_initial_state_shifts_along_z_in_PBEsol_eV_per_nm": 0.06, "part of the line that is screening by the other layers, in the continuum model, eV": -0.21}], "the_same_atoms_in_the_clean_stack": [{"atom": "Si12", "place": "0.9 Å into the Si₀.₇₅Ge₀.₂₅ from interface 2", "bonds_angstrom": {"H122": 1.49, "Si11": 2.339, "Si10": 2.35, "Ge20": 2.398}, "iao_charge": 0.06, "Si 2p shift, eV": {"HSE06": 0.08, "r²SCAN": 0.1, "PBEsol": 0.04}, "parts_of_PBEsol's_shift_eV": {"initial_state": -0.27, "final_state": 0.31}}, {"atom": "O233", "place": "0.5 Å into the amorphous SiO₂ from interface 2", "bonds_angstrom": {"Si158": 1.615, "Si10": 1.663}, "bond_angles_degrees": [146], "iao_charge": -0.89, "O 1s shift, eV": {"HSE06": -0.68, "r²SCAN": -0.7, "PBEsol": -0.73}, "parts_of_PBEsol's_shift_eV": {"initial_state": 0.27, "final_state": -1.0}}], "with_the_defect": [{"charge": "0", "net_spin_moment_mu_B": 1, "hirshfeld_spins_in_dft's_HSE06": {"Si12": 0.57}, "Fermi levels at which our DFT code's HSE06 has it lowest of the charges that stayed at the defect, in eV over the valence edge of Si₀.₇₅Ge₀.₂₅ where that layer comes nearest, in a gap of 0.9 eV": [0.0, 0.65], "place": "1.0 Å into the Si₀.₇₅Ge₀.₂₅ from interface 2", "atoms_with_a_hole": [{"atom": "Si12", "which": "0.0 Å from the defect's centre", "place": "1.0 Å into the Si₀.₇₅Ge₀.₂₅ from interface 2", "bonds_angstrom": {"Si11": 2.322, "Si10": 2.343, "Ge20": 2.379}, "bond_angles_degrees": [106, 110, 116], "iao_charge": -0.06, "size_check_eV": 0.01}, {"atom": "O233", "which": "3.4 Å from the defect's centre", "place": "0.5 Å into the amorphous SiO₂ from interface 2", "bonds_angstrom": {"Si158": 1.615, "Si10": 1.66}, "bond_angles_degrees": [145], "iao_charge": -0.89, "O 1s shift, eV": {"HSE06": -0.67, "r²SCAN": -0.7, "PBEsol": -0.75}, "parts_of_PBEsol's_shift_eV": {"initial_state": 0.27, "final_state": -1.02}, "change_eV": {"HSE06": 0.01, "r²SCAN": 0.0, "PBEsol": -0.02}, "parts_of_PBEsol's_change_eV": {"initial_state": 0.01, "final_state": -0.03}, "size_check_eV": 0.0}], "near_atoms_angstrom": {"Si12": [0.0, 0.0, 0.0], "Si11": [1.25, 1.95, 0.09], "Si10": [1.23, -1.99, -0.04], "Ge20": [-1.41, 0.03, 1.92], "O208": [2.3, 1.85, -1.18], "O233": [2.07, -2.27, -1.44], "Si21": [2.59, -1.8, 1.87], "O187": [-2.86, 1.98, -1.38], "Si2": [-0.21, -3.81, 0.2], "Si6": [-0.17, 3.83, -0.02], "Si22": [2.64, 2.02, 1.96], "Si18": [-2.94, -1.78, 1.79], "Si28": [-0.11, 0.05, 3.91], "Si19": [-2.76, 2.0, 1.95], "O224": [-1.14, -3.76, -1.14], "O194": [-1.01, 3.8, -1.45], "Si146": [-1.99, 2.92, -2.38]}, "PBEsol's initial-state changes of the near atoms' lines, with no hole, eV": {"Si12 2p": 0.1, "Si11 2p": -0.01, "Si10 2p": 0.05, "Ge20 2p": -0.02, "O208 1s": -0.02, "O233 1s": 0.01, "Si21 2p": 0.05, "O187 1s": -0.01, "Si2 2p": 0.0, "Si6 2p": -0.01, "Si22 2p": 0.0, "Si18 2p": -0.01, "Si28 2p": 0.0, "Si19 2p": -0.01, "O224 1s": -0.01, "O194 1s": -0.02, "Si146 2p": -0.02}}, {"charge": "−1", "net_spin_moment_mu_B": 0, "Fermi levels at which our DFT code's HSE06 has it lowest of the charges that stayed at the defect, in eV over the valence edge of Si₀.₇₅Ge₀.₂₅ where that layer comes nearest, in a gap of 0.9 eV": [0.65, 0.9], "place": "0.6 Å into the Si₀.₇₅Ge₀.₂₅ from interface 2", "atoms_with_a_hole": [{"atom": "Si12", "which": "0.0 Å from the defect's centre", "place": "0.6 Å into the Si₀.₇₅Ge₀.₂₅ from interface 2", "bonds_angstrom": {"Si11": 2.347, "Si10": 2.371, "Ge20": 2.422}, "bond_angles_degrees": [95, 99, 103], "iao_charge": -0.29, "Si 2p shift, eV": {"HSE06": -1.42, "r²SCAN": -1.37, "PBEsol": -1.2}, "parts_of_PBEsol's_shift_eV": {"initial_state": -1.27, "final_state": 0.07}, "change_eV": {"HSE06": -1.49, "r²SCAN": -1.47, "PBEsol": -1.24}, "parts_of_PBEsol's_change_eV": {"initial_state": -1.0, "final_state": -0.24}, "size_check_eV": 0.0}, {"atom": "O233", "which": "3.4 Å from the defect's centre", "place": "0.5 Å into the amorphous SiO₂ from interface 2", "bonds_angstrom": {"Si158": 1.606, "Si10": 1.681}, "bond_angles_degrees": [148], "iao_charge": -0.9, "O 1s shift, eV": {"HSE06": -1.25, "r²SCAN": -1.24, "PBEsol": -1.19}, "parts_of_PBEsol's_shift_eV": {"initial_state": -0.19, "final_state": -1.0}, "change_eV": {"HSE06": -0.57, "r²SCAN": -0.54, "PBEsol": -0.46}, "parts_of_PBEsol's_change_eV": {"initial_state": -0.46, "final_state": 0.0}, "size_check_eV": 0.0}], "near_atoms_angstrom": {"Si12": [0.0, 0.0, 0.0], "Si11": [1.42, 1.82, 0.45], "Si10": [1.41, -1.88, 0.31], "Ge20": [-1.09, 0.03, 2.16], "O208": [2.52, 1.82, -0.79], "O233": [2.3, -2.25, -1.06], "O187": [-2.7, 2.0, -1.04], "Si6": [0.08, 3.78, 0.36], "Si2": [0.04, -3.77, 0.57], "Si18": [-2.68, -1.75, 2.16], "Si19": [-2.5, 1.96, 2.31], "Si146": [-1.76, 2.91, -2.0], "O224": [-0.92, -3.78, -0.77], "O173": [-0.97, 2.13, -3.21], "O194": [-0.78, 3.77, -1.07], "Si21": [2.8, -1.81, 2.21], "Si22": [2.84, 2.0, 2.29]}, "PBEsol's initial-state changes of the near atoms' lines, with no hole, eV": {"Si12 2p": -1.0, "Si11 2p": -0.53, "Si10 2p": -0.5, "Ge20 2p": -0.5, "O208 1s": -0.44, "O233 1s": -0.46, "O187 1s": -0.34, "Si6 2p": -0.38, "Si2 2p": -0.35, "Si18 2p": -0.34, "Si19 2p": -0.33, "Si146 2p": -0.3, "O224 1s": -0.31, "O173 1s": -0.32, "O194 1s": -0.33, "Si21 2p": -0.36, "Si22 2p": -0.39}}], "agreement_of_the_functionals_on_the_changes": {"margin": 0.1, "all methods": {"on_each_atom's_sign": {"agree": 2, "disagree": 0, "too_close_to_tell": 1}, "on_each_pair's_order": {"agree": 3, "disagree": 0}}, "r²SCAN against HSE06": {"on_each_atom's_sign": {"agree": 2, "disagree": 0, "too_close_to_tell": 1}, "on_each_pair's_order": {"agree": 3, "disagree": 0}, "mean_difference": 0.0133, "mean_absolute_difference_as_percent_of_the_mean_size": 2.9, "mean_absolute_difference_in_changes_between_atoms_as_percent_of_their_mean_size": 2.7}, "PBEsol against HSE06": {"on_each_atom's_sign": {"agree": 2, "disagree": 0, "too_close_to_tell": 1}, "on_each_pair's_order": {"agree": 3, "disagree": 0}, "mean_difference": 0.11, "mean_absolute_difference_as_percent_of_the_mean_size": 18.8, "mean_absolute_difference_in_changes_between_atoms_as_percent_of_their_mean_size": 18.7}}, "median minutes for one hole on 32 CPUs, with each functional starting from the last one's orbitals": {"PBEsol": 4.3, "r²SCAN": 4.9, "HSE06": 27.2}, "run_times": ["single points of the ground state in VASP, in PBEsol, then r²SCAN, then HSE06, 3 runs (234 to 235 atoms): 2,572 to 5,321 s each on 32 vCPUs (AMD EPYC).", "single points with a core hole in VASP, in PBEsol, then r²SCAN, then HSE06, 12 runs (234 to 235 atoms): 1,578 to 3,826 s each on 32 vCPUs (AMD EPYC, Intel Xeon).", "single points with a core hole in VASP, in PBEsol, then r²SCAN (234 atoms): 949 s on 32 vCPUs (Intel Xeon)."]}